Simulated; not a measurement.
{"formula": "SrMg2PtIn", "space_group": "I4mm", "property": "optical response and colour of a metal", "method": {"name": "r²SCAN", "program": "dft", "known_error": "In our tests on 21 metals, its reflectance near 633 nm missed the measured one by 4 percentage points in the median, but by 19 to 28 in copper, TiN and AuAl₂, and in an earlier test by 38 in VN."}, "notes": ["The spectrum is that of independent particles, without local fields or spin–orbit coupling. The free electrons' damping isn't calculated, but taken as 0.1 eV. The transitions between bands are smeared by 0.1 eV, and their lifetimes, which would smooth peaks and dips, are left out.", "A reflectance is a flat surface's at normal incidence, and the colour is that of its mirror reflection in daylight. They and ε are means over polarisations. The film is free-standing and has that mean ε, and the sunlight is AM1.5G. The sphere is far smaller than the wavelength, and a value for a range is a mean over photon energy.", "The lowest plasmon is taken as the first energy at which ε₁ rises through zero with an ε₂ under 2, or under 5 if that zero is sharp. The strongest peak of energy loss can lie far higher. Over 8 eV ε₁ often grazes zero, so the plasmon can be many eV wide, and another zero could have counted. Its energy hasn't been tested against measurement."], "structure": {"cell": {"a": 4.439, "c": 12.564}, "sites": [["Sr", "2a", 0, 0, 0], ["Mg", "4b", 0, 0.5, 0.2238], ["Pt", "2a", 0, 0, 0.6019], ["In", "2a", 0, 0, 0.3858]], "relaxed_in": "r²SCAN", "starting_structure": "a calculated one from the Open Quantum Materials Database"}, "values": {"unscreened_plasma_energy_of_free_electrons_eV": 5.61, "least_unscreened_plasma_energy_over_polarisations_eV": 5.47, "polarisation_of_plasmon_and_onset": "none, as they are those of the mean ε", "lowest_plasmon_eV": 10.4, "interband_onset_eV": null, "reflectance_percent": {"450 nm": 54, "550 nm": 68, "633 nm": 71, "650 nm": 73}, "permittivity_at_633_nm": {"ε1": -11, "ε2": 9.4}, "interband_ε2": {"0.5 eV": 73, "0.75 eV": 38, "1 eV": 27, "1.25 eV": 19, "1.5 eV": 16, "2 eV": 9.0, "3 eV": 6.3, "5 eV": 3.7}, "plasmonic_quality_−ε1/ε2_at_633_nm": 1.2, "colour_CIELAB": {"L*": 85, "a*": 0, "b*": 11, "C*": 11}, "sunlight_absorbed_by_an_opaque_piece_percent": 29, "daylight_through_a_10_nm_film_percent": 42, "width_of_hyperbolic_range_eV": 0.0, "absorption_of_a_small_sphere_in_water_um2_per_um3": {"400 to 700 nm": 31, "700 to 1350 nm": 4.5}, "mean_interband_ε2_from_800_to_2500_nm": 31}, "ground_state": {"method": "r²SCAN", "program": "dft", "energy_above_hull_meV_per_atom": 81, "magnetic_order": "none"}, "notes_on_the_results": {"notes": ["The free electrons' plasma energy is 5.61 eV (5.5 across c and 5.9 along c). With the transitions between bands, the lowest plasmon lies at 10.40 eV, where the mean ε₁ rises through zero and ε₂, with the free electrons' part, is 0.85.", "The mean ε₂ of the transitions between bands is already over 1 at 0.3 eV, the lowest energy that is looked at, so no onset is given. A clear window, in which it stays under 1 just above the plasmon, is looked for only where the plasmon lies under 5 eV.", "At 633 nm, by axis, ε is −9.3 + 11i across c and −15 + 6.6i along c. Depending on the polarisation, it reflects 66% across c and 82% along c, a contrast of 16 points.", "The absorption of a small sphere of it in water has no strong, clear peak between 0.5 and 5 eV, but rises to 116 μm² per μm³ by 5 eV. The sphere's plasmon needs ε₁ near −3.5 and a small ε₂."]}, "run_times": {"this_property": ["r²SCAN single point with independent-particle optics (5 atoms, 512 k-points, 78 bands, k·p interpolation between the k-points): 52 s on 4 vCPUs (AMD EPYC)."]}}